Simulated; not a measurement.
{"material": "amorphous Si₇₉Y₂₁ oxide", "family": "silicate glasses and oxynitrides", "design": {"base": "Si", "second": "Y", "second_percent": 21, "third": null, "third_percent": 0, "fourth": null, "fourth_percent": 0, "nitrogen": 0}, "nominal_atomic_percent": {"O": 65.46, "Si": 27.29, "Y": 7.25}, "method": "One cell of this glass, which learned potentials quenched from the melt and DFT then relaxed. One cell's values scatter about the glass's. Springs kept the hot anions from pairing. So fast a quench leaves more disorder than a real glass has, and the composition may really crystallise or unmix. VASP then calculated the cells in r²SCAN+rVV10 at one k-point, without spin. A cell counts as relaxed if no force is over 0.15 eV/Å. A learned potential proposes how the ions follow a strain or a field, and directions in which it slides are pinned. That can leave one cell's modulus a fifth too high. The moduli are Voigt's averages, an upper bound. Neighbours are counted within 1.32 times the cation's usual distance to its three nearest anions, and their means are over the cations. The mean bond length averages each kind of bond's median. The formation energy is from the elements' crystals and molecules, whose runs had their own cutoff and k-meshes, with no correction. The electrons' responses are plain r²SCAN's. The spectrum is of independent electrons on a finer mesh, with the empty bands raised by HSE06's shift. Tauc's line is fitted where α is 30,000 to 200,000 per cm, and no gap is given where it ends well below the cells' lowest transitions. The index is at 633 nm, from ε∞ in a finite field, with that spectrum's dispersion.", "check_against_measurements": {"summary": "Against measurements on dense films and bulk glasses of oxides and oxynitrides, this method's mean error, and its root-mean-square error in a change, were: density 1% low and 5% (45 cases); Young's modulus 18% low and 21% (29 cases); index 1% high and 3% (34 cases); dielectric constant κ 3% low and 37% (76 cases); Tauc gap 13% low and 23% (31 cases, and 1 with no value). Over amorphous materials of all sorts, they were 1% high and 2% for 50 bond lengths, and 1% high and 13% for 53 coordination numbers. No formation energy or thermal conductivity was compared.", "properties": {"density": {"bar": "met", "least_change_taken_as_resolved": "12%"}, "Young's modulus": {"bar": "missed, with an error in a change of 21% (23% among films), against a bar of 11% and 64% for predicting no change", "least_change_taken_as_resolved": "26%"}, "refractive index": {"bar": "missed, with an error in a change of 4.1% among films, against a bar of 3.5% and 19% for predicting no change", "least_change_taken_as_resolved": "7%"}, "dielectric constant κ": {"bar": "missed, with an error in a change of 37% (45% among films), against a bar of 15% and 90% for predicting no change", "least_change_taken_as_resolved": "57%"}, "Tauc gap": {"bar": "missed, with an error in a change of 23%, against a bar of 9% and 39% for predicting no change", "least_change_taken_as_resolved": "26%"}, "mean bond length": {"bar": "missed, with an error in a change of 2.7% among films, against a bar of 2% and 22% for predicting no change", "least_change_taken_as_resolved": "4%"}, "mean coordination number": {"bar": "missed, with an error in a change of 13% (15% among films), against a bar of 10% and 69% for predicting no change", "least_change_taken_as_resolved": "17%"}}}, "atoms_in_the_cell": {"O": 63, "Si": 27, "Y": 6}, "density_g_per_cm3": 2.738, "youngs_modulus_gpa": 65.471, "mean_coordination": 4.273, "mean_bond_length_angstrom": 1.782, "formation_energy_ev_per_atom": -3.131, "static_dielectric_constant": 5.815, "refractive_index": 1.555, "tauc_gap_ev": 7.023, "bulk_modulus_gpa": 48.422, "shear_modulus_gpa": 25.682, "electronic_dielectric_constant": 2.388, "hse06_gap_between_levels_at_gamma_ev": 6.4, "failures": [], "structure_from_the_learned_potential": {"cubic_cell_side_angstrom": 11.187, "positions_angstrom": {"O": [[8.8, 5.956, 10.239], [8.288, 10.126, 5.095], [4.609, 2.033, 7.377], [0.425, 10.607, 2.011], [0.572, 3.174, 8.495], [1.896, 8.868, 0.678], [8.282, 3.024, 4.259], [4.117, 2.176, 1.048], [6.114, 6.801, 2.841], [5.485, 0.342, 9.135], [1.426, 5.819, 5.782], [10.277, 4.622, 5.188], [7.642, 0.463, 6.979], [1.447, 1.364, 6.168], [9.773, 1.373, 8.207], [10.414, 2.288, 10.611], [4.497, 9.554, 0.872], [7.836, 7.455, 0.977], [10.525, 0.481, 4.326], [6.392, 2.509, 11.052], [5.82, 5.996, 6.335], [0.529, 5.669, 3.221], [4.14, 6.733, 7.912], [9.915, 9.72, 8.3], [8.498, 7.914, 3.523], [1.734, 7.278, 8.517], [0.066, 10.375, 10.559], [1.294, 3.506, 4.597], [2.346, 0.165, 0.277], [10.568, 5.993, 8.22], [1.706, 1.189, 3.455], [5.667, 10.148, 5.752], [6.749, 0.911, 4.464], [5.069, 5.191, 0.99], [10.176, 8.454, 5.596], [1.67, 2.676, 0.387], [9.239, 4.972, 2.779], [5.913, 3.227, 5.323], [4.522, 10.505, 3.342], [5.738, 4.616, 8.753], [2.943, 0.106, 8.078], [9.646, 8.393, 10.439], [6.195, 2.697, 2.632], [3.933, 8.378, 4.833], [6.67, 9.319, 2.423], [0.891, 10.124, 6.856], [3.723, 7.752, 10.364], [8.043, 5.847, 7.671], [8.563, 10.856, 10.301], [4.059, 5.371, 3.525], [3.941, 4.419, 6.712], [7.64, 7.847, 6.02], [10.826, 1.894, 2.01], [3.492, 1.988, 9.796], [10.337, 6.754, 1.145], [9.166, 3.772, 8.85], [3.139, 10.758, 5.516], [11.045, 4.32, 0.992], [7.883, 5.474, 4.982], [3.672, 7.255, 1.797], [6.033, 0.378, 1.407], [2.938, 5.256, 9.59], [3.542, 2.378, 4.956]], "Si": [[2.873, 1.655, 0.116], [3.437, 8.36, 0.662], [2.118, 11.123, 6.691], [8.704, 8.548, 5.0], [0.189, 0.7, 3.006], [9.795, 9.931, 9.917], [4.516, 2.958, 6.073], [0.6, 4.947, 4.678], [10.356, 2.626, 9.007], [5.41, 10.221, 2.023], [3.113, 6.842, 9.214], [7.013, 11.021, 5.647], [4.176, 1.019, 8.595], [5.77, 1.944, 1.243], [8.928, 4.495, 4.287], [4.329, 9.911, 4.842], [6.762, 2.474, 4.132], [0.075, 2.752, 0.718], [1.128, 10.291, 0.589], [10.604, 5.45, 2.038], [9.154, 5.394, 8.761], [1.969, 2.062, 4.771], [5.015, 5.388, 7.613], [9.147, 7.143, 0.103], [4.743, 6.088, 2.26], [7.419, 6.288, 6.266], [7.281, 7.835, 2.439]], "Y": [[4.72, 4.014, 10.543], [3.613, 6.411, 5.231], [1.338, 4.998, 7.975], [11.167, 8.173, 7.493], [10.031, 0.025, 6.434], [7.501, 1.08, 9.199]]}}, "structure_relaxed_by_dft": {"cubic_cell_side_angstrom": 11.173, "positions_angstrom": {"O": [[8.816, 5.942, 10.248], [8.335, 10.093, 5.155], [4.556, 2.014, 7.368], [0.362, 10.608, 1.999], [0.592, 3.172, 8.493], [1.868, 8.856, 0.694], [8.291, 3.038, 4.233], [4.115, 2.137, 1.058], [6.123, 6.722, 2.822], [5.451, 0.338, 9.138], [1.451, 5.81, 5.764], [10.303, 4.59, 5.167], [7.626, 0.52, 6.964], [1.462, 1.371, 6.151], [9.762, 1.384, 8.229], [10.413, 2.312, 10.62], [4.455, 9.572, 0.878], [7.822, 7.473, 0.967], [10.499, 0.518, 4.336], [6.378, 2.498, 11.03], [5.814, 5.941, 6.318], [0.554, 5.685, 3.209], [4.179, 6.713, 7.92], [9.879, 9.741, 8.258], [8.469, 7.902, 3.523], [1.759, 7.282, 8.46], [0.045, 10.359, 10.53], [1.332, 3.503, 4.559], [2.297, 0.17, 0.284], [10.574, 5.988, 8.214], [1.703, 1.162, 3.436], [5.682, 10.165, 5.733], [6.822, 0.887, 4.415], [5.016, 5.149, 0.978], [10.155, 8.265, 5.599], [1.683, 2.703, 0.424], [9.243, 5.019, 2.782], [5.933, 3.173, 5.336], [4.499, 10.54, 3.344], [5.726, 4.53, 8.719], [2.901, 0.091, 8.087], [9.614, 8.384, 10.373], [6.189, 2.699, 2.628], [3.985, 8.362, 4.809], [6.598, 9.268, 2.457], [0.863, 10.112, 6.82], [3.703, 7.758, 10.352], [8.026, 5.868, 7.695], [8.531, 10.862, 10.282], [4.033, 5.343, 3.524], [3.926, 4.392, 6.685], [7.571, 7.846, 6.009], [10.817, 1.942, 2.034], [3.457, 1.98, 9.793], [10.338, 6.808, 1.148], [9.166, 3.78, 8.839], [3.142, 10.725, 5.53], [11.039, 4.364, 0.98], [7.912, 5.473, 5.012], [3.682, 7.249, 1.794], [6.055, 0.369, 1.415], [2.938, 5.252, 9.564], [3.565, 2.34, 4.919]], "Si": [[2.854, 1.648, 0.137], [3.414, 8.358, 0.668], [2.102, 11.103, 6.681], [8.695, 8.499, 5.014], [0.165, 0.714, 3.005], [9.757, 9.935, 9.879], [4.511, 2.932, 6.055], [0.632, 4.941, 4.653], [10.358, 2.639, 9.015], [5.385, 10.22, 2.028], [3.119, 6.844, 9.192], [7.043, 11.014, 5.634], [4.137, 1.008, 8.596], [5.772, 1.933, 1.246], [8.94, 4.506, 4.281], [4.341, 9.908, 4.834], [6.782, 2.458, 4.117], [0.083, 2.791, 0.737], [1.088, 10.276, 0.59], [10.606, 5.494, 2.031], [9.157, 5.4, 8.76], [1.987, 2.05, 4.739], [5.007, 5.342, 7.599], [9.137, 7.159, 0.1], [4.724, 6.052, 2.255], [7.402, 6.284, 6.279], [7.256, 7.803, 2.441]], "Y": [[4.684, 3.984, 10.516], [3.621, 6.406, 5.221], [1.353, 4.986, 7.935], [11.144, 8.166, 7.495], [10.026, 0.09, 6.459], [7.46, 1.103, 9.195]]}}, "run_times": ["melt and quench on the learned potential PET-MAD-S 1.6 (with VASP's single points, to correct its pressure), 6 runs (96 to 104 atoms): 4,162 to 8,891 s each on 4 vCPUs (AMD EPYC, Intel Xeon).", "r²SCAN+rVV10 relaxation in VASP, 6 runs (96 to 104 atoms): 223 to 886 s each on 16 vCPUs (AMD EPYC, Intel Xeon).", "r²SCAN response to a field in VASP, 4 runs (96 to 101 atoms): 1,343 to 1,960 s each on 16 vCPUs (AMD EPYC, Intel Xeon).", "r²SCAN+rVV10 force constants in VASP, 4 runs (96 to 101 atoms): 424 to 695 s each on 16 vCPUs (AMD EPYC, Intel Xeon).", "r²SCAN+rVV10 elastic constants in VASP, 6 runs (96 to 104 atoms): 780 to 1,371 s each on 16 vCPUs (AMD EPYC).", "HSE06 levels in VASP, 4 runs (96 to 101 atoms): 181 to 249 s each on 16 vCPUs (AMD EPYC).", "r²SCAN optical spectrum in VASP, 4 runs (96 to 101 atoms): 385 to 689 s each on 16 vCPUs (AMD EPYC, Intel Xeon).", "r²SCAN response to a field in VASP (again, by damped steps, as the Born charges had missed their sum rule) (96 atoms): 3,001 s on 16 vCPUs (AMD EPYC)."]}